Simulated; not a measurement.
{"formula": "Ag3NbSe2S2", "space_group": "Cmm2", "property": "band gap under pressure", "method": {"name": "r²SCAN+rVV10, from cells of slightly less and more volume with the shape and atoms relaxed, at 0 K", "program": "dft", "known_error": "In our tests of r²SCAN on nine mostly stiff crystals without moments, the gap's dE/d ln V was on average 1.0 eV from the measured one and its dE/dP 7 meV per GPa, though a soft crystal's error per GPa can be many times that."}, "notes": ["The remaining notes are on the crystal's structure and ground state.", "r²SCAN+rVV10 puts Cu's and Ag's filled d levels too high, so such a compound's gap is typically 0.6 to 1.1 eV too narrow, and can close."], "caution": "Some of these results are doubtful; see the notes after them.", "values": {"gap_slope_with_pressure_meV_per_GPa": -12.0, "gap_slope_with_log_volume_eV": 0.31, "least_direct_gap_slope_with_log_volume_eV": 0.28, "hydrostatic_bulk_modulus_GPa": 25.9}, "structure": {"cell": {"a": 8.347, "b": 8.773, "c": 6.051}, "sites": [["Ag", "2a", 0, 0, 0], ["Ag", "4c", 0.25, 0.25, 0.4981], ["Nb", "2a", 0, 0, 0.4995], ["Se", "4d", 0.2452, 0, 0.7348], ["S", "4e", 0, 0.2163, 0.2748]], "relaxed_in": "r²SCAN+rVV10", "starting_structure": "a calculated one from the Open Quantum Materials Database"}, "ground_state": {"method": "r²SCAN+rVV10", "program": "dft", "energy_above_hull_meV_per_atom": 60, "band_gap_eV": 1.65, "magnetic_order": "none"}, "notes_on_the_results": {"notes": ["With 2% less and more volume (steps of 0.02 in ln V), and the shape and atoms relaxed, the pressure changes by +0.54 and −0.49 GPa, which is a bulk modulus of 25.9 GPa. Each 1% of volume changes a by 0.39%, b by 0.27% and c by 0.34%.", "The r²SCAN+rVV10 gap changes by −7 meV when squeezed and by +6 meV when stretched, so dE/d ln V is 0.31 eV and dE/dP is −12.0 meV per GPa.", "The least direct gap changes by −8 meV when squeezed and by +3 meV when stretched, so its dE/d ln V is 0.28 eV and its dE/dP is −10.6 meV per GPa. The two sides differ, so that slope is rough.", "A slope of under 1 eV in the volume is within the method's error, so even its sign is unsure."]}, "run_times": {"this_property": ["r²SCAN+rVV10 relaxation in a fixed cell, 6 runs (8 atoms, 180 k-points): from 8 s (1 step) to 26 s (5 steps) on 16 vCPUs (AMD EPYC), summing to 1.8 min.", "r²SCAN+rVV10 single point with band energies, 3 runs (8 atoms, 48 k-points, bands at 38 k-points): 16 to 18 s each on 4 vCPUs (AMD EPYC), summing to 50 s.", "Together these used 31 vCPU-minutes."]}}